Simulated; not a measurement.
{"step": "Rh(CH2CHCH2)(CO)2* → Rh(CH2CHCH2)(CO)* + CO*", "face": "RhAl(110)", "about": "Part of a network of reactions for the thermal atomic layer deposition of RhAl on itself. The slab was cut from the crystal at rev-vdW-DF2's lattice (a = 2.990 Å), and is 6.4 Å thick, with its lowest 50% of atoms held and Al and Rh outermost. In rev-vdW-DF2 it had the lowest surface energy of 8 endings of 5 low-index faces that aren't polar, each in its smallest cell, at chemical potentials midway between those of the film's equilibria with its two neighbouring solids. In rev-vdW-DF2's tests of this slab with Cl, CO and an adatom, a finer k-mesh than the energies' moved an energy of adsorption by up to 0.04 eV (2.3%), a wider cell (where the site was the same) by 0.009 eV (0.5%), and more held layers by 0.06 eV (3.7%), where the percentages are of those energies' mean size.", "method": "Plane-wave PAW DFT in our DFT code. rev-vdW-DF2 made the structures and vibrations, from starts that learned potentials proposed, and r²SCAN+rVV10, optB88-vdW and RPBE are single points on those structures. optB88-vdW is close kin to rev-vdW-DF2, so their agreement shows little, and RPBE has no dispersion, so it binds large fragments too weakly. A star marks what is adsorbed. Each fragment is alone in its cell on a clean face, where a film that grows is crowded and rough. Energies are electronic, with no zero-point energy unless they say so. The slab is Al32Rh32, with its lowest 32 atoms held, in a cell of 1.01 nm² by 25 Å, with a dipole correction. Its k-mesh is 2×2 shifted for structures and 3×3 for energies, which are extrapolated from a Gaussian smearing of 0.2 eV. Each energy had a search for lower electronic states. rev-vdW-DF2's also tested for a magnet, and the other methods have spin only where it found one. Wavenumbers are with the slab held still, so by the reduced mass the stretch of a bond to one of its atoms is too low, by up to about half where that atom is much the lighter. Reactants and products are each at their lowest found, and apart, from runs that aren't among those timed here. For a metal complex that any cycle doses, a whole silane, H2, O2, O3 and N2O, that is only among the forms in which it lands from the gas. Free molecules and solids were relaxed in rev-vdW-DF2 too, in cells and meshes of their own, and each method has one cutoff for them and the slab. Atoms count as bonded within 1.22 times the sum of their covalent radii plus 0.1 Å, and hollows of different stacking aren't told apart.", "search": "The learned potential PET-MAD began 18 scans and 40 guesses with the bonds half made, and refined the lowest, which it also tried at 24 other places. Another learned potential climbed from 32 copies of the lowest tops. DFT tried 4 of the lowest paths, and a lower one may exist. Moves between sites and conformers are taken to be faster than the step. One calculator jumped between all these structures, which is the likely cause of any warning on its trajectory's energy.", "known_errors": ["Against 15 barriers of small molecules on Ru, Rh, Ir and NiAl, derived from measurements (three are those of functionals that match molecular beams, one of them RPBE), the mean absolute error was 0.41 eV (46% of the mean size) in rev-vdW-DF2, 0.50 (55%) in r²SCAN+rVV10, 0.35 (39%) in optB88-vdW and 0.16 (18%) in RPBE. On average rev-vdW-DF2 put the 7 from the gas 0.56 eV (77%) too low, the 5 splittings on the surface 0.29 eV (31%) too low and the 3 recombinations 0.28 eV (22%) too high. In rev-vdW-DF2, 29 differences between them of over 0.2 eV (0.87 on average) were 58% off, and 86% had the right sign. So rev-vdW-DF2 missed our pass mark (0.2 eV and 25%, with differences under 50% off and 85% right in sign). RPBE met it. Trends between faces are barely tested. No measured case had a halogen, a precursor or a large ligand, or was on Mo or a silicide.", "In all 26 whole reactions that were checked against tabulated enthalpies (of metal halides, carbonyls and RuO₄), all four methods put the way from the gaseous precursor to the film too far uphill, by a mean 1.6 to 1.9 eV a molecule (47% to 57% of the mean size). Their spread doesn't show this error, and how it's shared among the steps is unknown.", "A random 162 steps were searched again on PET-MAD alone, about three times as hard and from another seed. In rev-vdW-DF2 its top was over 0.1 eV lower (about 14% of a typical barrier) in 24, and that much higher in 11. Only 10 of the lower ones were converged saddles that lead to the products, and those were at most 0.5 eV lower.", "As a test of the program alone, VASP made r²SCAN+rVV10 single points on the same structures for 1099 steps of smaller fragments without spin. Its barriers differed from our DFT code's by a mean 0.004 eV (0.6% of their mean size), and by at most 0.03."], "outcome": "The top is a saddle that was converged on DFT's forces, with a negative curvature along its mode. DFT relaxations from its two sides gave the structures before and after it. Those could stop at 0.05 eV/Å, so either may be a shelf and no true minimum.", "top_above_the_reactants_eV": {"rev-vdW-DF2": 0.28, "r²SCAN+rVV10": 0.27, "optB88-vdW": 0.26, "RPBE": 0.2, "range": "0.08 eV, 32% of their mean size (0.02 eV without RPBE)"}, "top_above_the_free_molecule_eV": {"rev-vdW-DF2": -2.67, "r²SCAN+rVV10": -3.05, "optB88-vdW": -2.63, "RPBE": -1.27, "range": "1.78 eV, 74% of their mean size (0.42 eV without RPBE)", "signs": "agree"}, "reaction_energy_eV": {"rev-vdW-DF2": -0.41, "r²SCAN+rVV10": -0.46, "optB88-vdW": -0.42, "RPBE": -0.52, "range": "0.11 eV, 24% of their mean size (0.05 eV without RPBE)", "signs": "agree"}, "rates": {"about": "By transition-state theory, at kT/h over the highest in free energy of the top and the two sides, with no tunnelling, diffusion or count of equivalent paths. Where two fragments meet, a constant is per site, and is to be multiplied by both coverages. The adsorbate's atoms vibrate harmonically on a rigid slab, with imaginary modes and those under 50 cm⁻¹ raised to that, which understates the entropy of what is loosely bound.", "°C": [200, 300, 400], "forward": {"rev-vdW-DF2_zero_point_change_to_the_top_eV": -0.01, "rev-vdW-DF2_prefactor_over_the_top_at_300_°C_per_s": "8.1e+12", "log10_rate_constant_per_s": {"rev-vdW-DF2": [10.0, 10.5, 10.9], "r²SCAN+rVV10": [10.1, 10.6, 11.0], "optB88-vdW": [10.2, 10.7, 11.1], "RPBE": [10.9, 11.3, 11.5], "range": [0.9, 0.8, 0.6], "range_without_RPBE": [0.2, 0.2, 0.2]}}, "backward": {"rev-vdW-DF2_zero_point_change_to_the_top_eV": 0.0, "rev-vdW-DF2_prefactor_over_the_top_at_300_°C_per_s": "1.5e+12", "log10_rate_constant_per_s": {"rev-vdW-DF2": [4.8, 6.1, 7.0], "r²SCAN+rVV10": [4.4, 5.8, 6.7], "optB88-vdW": [5.0, 6.2, 7.1], "RPBE": [4.6, 5.9, 6.8], "range": [0.6, 0.4, 0.4], "range_without_RPBE": [0.6, 0.4, 0.4]}}, "from_the_gas": {"about": "Of an ideal gas that is trapped at every collision, and then either leaves or takes this step, on 15 sites a nm².", "collisions_per_site_and_s_at_10_Pa": [5700.0, 5200.0, 4800.0], "log10_chance_per_collision": {"rev-vdW-DF2": [0.0, 0.0, 0.0], "r²SCAN+rVV10": [0.0, 0.0, 0.0], "optB88-vdW": [0.0, 0.0, 0.0], "RPBE": [0.0, 0.0, 0.0], "range": [0.0, 0.0, 0.0], "range_without_RPBE": [0.0, 0.0, 0.0]}}}, "in_rev-vdW-DF2": {"apart": {"Rh(CH2CHCH2)(CO)2*": "Rh to 1 Al and 2 Rh; C to 1 Rh (×2)", "Rh(CH2CHCH2)(CO)*": "Rh to 2 Al and 2 Rh; C to 1 Rh", "CO*": "C to 1 Rh"}, "along_the_path": {"before": {"eV_against_the_top_on_the_structures_mesh": -0.28, "parting_Rh1–C10_Å": 2.1, "bonded": "Rh to 1 Al and 2 Rh; C to 1 Rh (×2)"}, "top": {"eV_against_the_top_on_the_structures_mesh": 0.0, "parting_Rh1–C10_Å": 2.88, "bonded": "Rh to 2 Al and 1 Rh; C to 1 Rh (×2)"}, "after": {"eV_against_the_top_on_the_structures_mesh": -0.63, "parting_Rh1–C10_Å": 3.77, "bonded": "Rh to 2 Al and 2 Rh; C to 1 Rh (×2)"}}, "at_the_top": {"bonds_to_the_slab_Å": {"Rh1–Al(s)": [2.4, 3.12], "Rh1–Rh(s)": [2.68], "C10–Rh(s)": [1.88], "C12–Rh(s)": [2.0]}, "own_bonds_Å": {"Rh1–C2": 2.16, "Rh1–C5": 2.15, "C2–C5": 1.42, "Rh1–C7": 2.19, "C5–C7": 1.41, "C10–O11": 1.16, "Rh1–C12": 2.01, "C12–O13": 1.18}, "bader_charge_e": -0.69, "bader_charges_e": {"Rh1": -0.14, "C2": -0.1, "C5": -0.05, "C7": -0.11, "C10": 0.88, "O11": -1.12, "C12": 0.79, "O13": -1.11}, "work_function_eV": {"clean": 5.05, "with_it": 4.65}, "d_band_centre_of_the_bonded_atoms_when_clean_eV": -1.61, "largest_move_of_a_slab_atom_Å": 0.29, "wavenumbers_cm-1": "53i 52 57 60 73 90 115 117 157 214 331 336 364 378 392 400 412 421 445 490 721 757 897 912 942 963 1003 1198 1216 1378 1452 1486 1799 1943 3025 3030 3056 3114 3123", "structure_Å": "Rh1 0.00 0.00 2.01; C2 -0.01 -1.61 3.46; H3 -0.77 -1.26 4.16; H4 -0.11 -2.64 3.11; C5 1.27 -0.99 3.43; H6 2.11 -1.52 2.97; C7 1.37 0.39 3.68; H8 2.31 0.91 3.47; H9 0.69 0.88 4.37; C10 0.11 2.88 1.95; O11 0.08 3.24 3.06; C12 -2.01 0.15 1.94; O13 -2.77 0.19 2.84; Al(s) 1.07 0.08 -0.15; Al(s) -0.73 -2.29 0.02; Rh(s) -1.72 0.16 -0.04; Rh(s) 0.13 2.55 0.10"}}, "run_times": ["a search for a fragment's poses with the learned potential PET-MAD (77 atoms): 790 s on 16 vCPUs (AMD EPYC).", "a search for a step's saddles with the learned potential PET-MAD (77 atoms): 437 s on 16 vCPUs (AMD EPYC).", "rev-vdW-DF2 search for a saddle and its ends in our DFT code, with the learned potential PET-MAD choosing the steps, 2 runs (77 atoms): 310 to 1,451 s each on 16 vCPUs (AMD EPYC, Intel Xeon).", "rev-vdW-DF2 relaxation of a slab in our DFT code (64 atoms): 21 s on 16 vCPUs (AMD EPYC).", "rev-vdW-DF2 single point on a slab in our DFT code, with a search for lower electronic states, 3 runs (64 to 77 atoms): 12 to 591 s each on 16 vCPUs (AMD EPYC, Intel Xeon).", "r²SCAN+rVV10 single point on a slab in our DFT code, with a search for lower electronic states, 2 runs (64 to 77 atoms): 72 to 860 s each on 16 vCPUs (AMD EPYC, Intel Xeon).", "optB88-vdW single point on a slab in our DFT code, with a search for lower electronic states, 2 runs (64 to 77 atoms): 21 to 45 s each on 16 vCPUs (AMD EPYC).", "RPBE single point on a slab in our DFT code, with a search for lower electronic states, 2 runs (64 to 77 atoms): 18 to 44 s each on 16 vCPUs (AMD EPYC, Intel Xeon).", "searches for saddles and their ends with a learned potential, and not DFT (77 atoms): 10 s on one shared H100.", "rev-vdW-DF2 force constants of an adsorbate by finite differences in our DFT code, 3 runs (77 atoms): 419 to 459 s each on 16 vCPUs (Intel Xeon)."]}